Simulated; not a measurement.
{"formula": "NbFeP", "space_group": "Pnma", "property": "band gap", "method": {"name": "HSE06, without phonons or spin–orbit coupling", "program": "dft", "known_error": "In our tests HSE06 closed several narrow gaps, of up to 0.3 eV, and an optical one of 0.75 eV. A zero can also be false where the real crystal has a lower symmetry."}, "structure": {"cell": {"a": 6.12, "b": 3.577, "c": 6.892}, "sites": [["Nb", "4c", 0.0201, 0.25, 0.1774], ["Fe", "4c", 0.1407, 0.25, 0.5628], ["P", "4c", 0.2792, 0.25, 0.8828]], "relaxed_in": "r²SCAN", "starting_structure": "a calculated one from the Materials Project"}, "values": {"band_gap_eV": 0.0}, "ground_state": {"method": "r²SCAN", "program": "dft", "energy_above_hull_meV_per_atom": 0, "band_gap_eV": 0.0, "magnetic_order": "none"}, "notes_on_the_results": {"notes": ["The valence and conduction bands overlap, by at least 0.62 eV."]}, "run_times": {"this_property": ["HSE06 single point with band energies (12 atoms, 108 k-points, bands at 10 k-points): 1.8 min on 16 vCPUs (AMD EPYC)."]}}